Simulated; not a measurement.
{"formula": "Ba2EuPuO6", "space_group": "P2_1/c", "property": "orbital make-up of the electronic states", "method": {"name": "r²SCAN+U (U = 1 eV on Pu), with Löwdin's projections of the states", "program": "dft", "known_error": "We haven't tested it with a U on an f shell, and without a U another choice of orbitals often changes a share by 10 to 60% of itself, and typically moves a centre by 0.1 eV, or by 0.3 for an early metal's d and 0.7 for a metal's p."}, "notes": ["The DFT code projects the states on free atoms' orbitals, made orthogonal by Löwdin's method, and our own script averages over energy, so counts and shares are approximate.", "A shell's centre is the mean energy of the middle 80% of its filled states, over all its element's atoms, and its marks are the means around their 10% and 90% points. Its count includes its share of the bonds, so a formally empty shell has one too.", "What a shell has below the lowest energy that is counted, as in the 2s bands of N, O and F, is left out, so its count can be short.", "Energies are from the valence-band top, and states are counted down to −12 eV, or −17 for Ba 5p. A shell may have gaps between its marks, so its centre is a mean and needn't be a level. Weight in a distant band can pull a mark far out, and the centre too.", "The U lowers the filled states of the shell that it acts on and raises the empty ones, so these figures depend on its size.", "In reality the 5f states of Pu are much changed by spin–orbit coupling and by correlation, which are left out, so their figures are only a rough guide.", "The shares of the highest filled and the lowest empty state are means over any states that are degenerate with them. Those within 0.3 eV can differ, since a flatter band nearby can outweigh that state.", "The rest of the states lies in shells that aren't named, such as most elements' outer s, or in no orbital, as between the atoms. Most metals' empty p shells aren't projected on, so their neighbours' counts and shares take in part of that weight.", "The empty d shell of Ba is projected on for the shares, and not for the counts.", "The d shells of Ba, Eu and Pu are wide enough to take in part of the neighbours' states, so their weight in the filled states can be too high.", "These states are calculated without spin–orbit coupling, which would split Ba 5p and Eu 4f.", "The remaining notes are on the crystal's structure and ground state.", "r²SCAN puts Eu's filled 4f levels too high, which narrows the gap of a compound of divalent Eu or closes it, and its volume can be 5% too small. It also binds trivalent Eu too weakly, by about 0.6 eV for each Eu atom beyond its usual error, in our test against measurement.", "Beside the open 4f shell of trivalent Ce, Eu or Yb, the gap in r²SCAN+U usually opens at the 4f levels, and was 4 to 8 times too narrow in our tests on five oxides.", "r²SCAN+U can choose the wrong magnetic order, or give one to a crystal that really has none."], "caution": "The crystal's structure or ground state is in some doubt; see the notes after the results.", "values": {"filled_shells": {"Ba 5p": {"electrons_per_atom": 5.9, "centre_eV": -11.34, "lower_mark_eV": -11.5, "upper_mark_eV": -10.5}, "Eu 5d": {"electrons_per_atom": 1.3, "centre_eV": -2.79, "lower_mark_eV": -6.2, "upper_mark_eV": -1.4}, "Eu 4f": {"electrons_per_atom": 6.2, "centre_eV": -0.9, "lower_mark_eV": -2.0, "upper_mark_eV": -0.2}, "Pu 6d": {"electrons_per_atom": 1.7, "centre_eV": -3.15, "lower_mark_eV": -6.2, "upper_mark_eV": -2.5}, "Pu 5f": {"electrons_per_atom": 4.6, "centre_eV": -1.7, "lower_mark_eV": -2.9, "upper_mark_eV": -0.3}, "O 2p": {"electrons_per_atom": 4.9, "centre_eV": -2.19, "lower_mark_eV": -3.4, "upper_mark_eV": -0.9}}, "shares_within_0.3_eV_of_the_valence_band_top_percent": {"Eu 4f": 55, "O 2p": 28, "Pu 5f": 13, "Ba 5d": 1, "the rest": 2}, "shares_within_0.3_eV_of_the_conduction_band_bottom_percent": {"Eu 4f": 82, "O 2p": 11, "Pu 5f": 4, "the rest": 2}, "shares_of_the_highest_filled_state_percent": {"Eu 4f": 47, "O 2p": 34, "Pu 5f": 15, "the rest": 3}, "shares_of_the_lowest_empty_state_percent": {"Eu 4f": 88, "O 2p": 8, "Pu 5f": 1, "Pu 6d": 1, "the rest": 2}}, "structure": {"cell": {"a": 6.215, "b": 6.164, "c": 10.676, "beta": 125.39}, "sites": [["Ba", "4e", 0.2563, 0.0162, 0.7502], ["Eu", "2a", 0, 0, 0], ["Pu", "2d", 0.5, 0, 0.5], ["O", "4e", 0.1855, 0.0144, 0.2599], ["O", "4e", 0.2786, 0.7219, 0.0383], ["O", "4e", 0.3226, 0.2378, 0.0422]], "relaxed_in": "r²SCAN+U (U = 1 eV on Pu)", "starting_structure": "a guess, made by putting other elements into another crystal's structure, and relaxing or resizing it with learned potentials"}, "ground_state": {"method": "r²SCAN+U", "program": "dft", "energy_above_hull_meV_per_atom": 0, "magnetic_order": "antiferromagnetic"}, "notes_on_the_results": {"notes": ["The highest energy at which Ba 5p holds most of the states is −11.12 eV, and the next band begins 7.25 eV above that.", "The remaining notes are on the crystal's structure and ground state.", "Learned potentials relaxed some other structures of this formula and put them higher, and DFT didn't calculate them, so one may still be lower.", "The ground state's moments on plutonium are the spins alone, without the orbital moments that spin–orbit coupling brings. The real moments on plutonium, and their order, may be quite different, or they may vanish.", "Its Eu has a moment of about 6 μB, which marks it as trivalent, or nearly so. The real trivalent ion has no moment in its ground state, since its orbital moment, which is left out here, cancels its spin. r²SCAN+U also puts its one empty majority-spin 4f level at or just above the Fermi level, which closes any real gap or makes it far too narrow.", "The electrons with a U may settle in several states, and this is the lowest that a search found in this cell.", "The ground state's band edges weren't searched for again with spin–orbit coupling, so its gap with that may be too wide."]}, "run_times": {"this_property": ["r²SCAN+U single point with density of states, 2 runs (40 atoms, 4×4×4 k-mesh, 7×7×7 k-mesh for the density of states, spin-polarised): 19 to 23 min each on 16 vCPUs (Intel Xeon).", "Of these, the runs added for the analysis of the shells (methods run: r²SCAN+U) used 5.0 vCPU-hours.", "Of these, the runs added for the analysis of the band edges (methods run: r²SCAN+U) used 6.1 vCPU-hours.", "A calculation may also rest on runs that weren't added for it."]}}